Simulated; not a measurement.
{"formula": "BaV2O6", "space_group": "P2_1/c", "property": "infrared spectrum", "method": {"name": "r²SCAN, from the harmonic vibrations at Γ and the Born charges", "program": "dft", "known_error": "In our tests of r²SCAN on 200 measured infrared and Raman lines of 41 crystals, half of the frequencies were within 1.6% and nine in ten within 7%, soft ones worst, but no intensity was compared with a measurement."}, "notes": ["By symmetry, the optical modes are 12Ag + 12Bg, seen in Raman spectra alone; and 14Au + 13Bu, seen in infrared spectra alone.", "Only a few kinds of bond are examined in naming a mode's motion, so it may also stretch others.", "The lines are at their harmonic, transverse frequencies. Stability away from Γ wasn't calculated. Intensities are areas, averaged over directions and for a mole of the formula as it's written. A relative one has the largest as 100, and is null where symmetry forbids the line. Brackets give the direction of the field that is absorbed. Only the main shares of the kinetic energy are given.", "The remaining notes are on the crystal's structure and ground state.", "In our tests on thirteen oxides of pentavalent V, the gap in r²SCAN was from 13% narrower than the measured one to 30% wider, and more often wider."], "caution": "Some of these results are doubtful; see the notes after them.", "values": {"infrared_active_lines": 27, "strongest_line_cm-1": 481, "its_intensity_km_per_mol": 2803, "total_intensity_km_per_mol": 12781, "highest_polar_longitudinal_frequency_cm-1": 989, "lines": [{"frequency_cm-1": 39, "symmetry": "Bu (⊥ b)", "relative_intensity": 7, "raman_active": false, "kinetic_energy": "Ba 62%, O 25%"}, {"frequency_cm-1": 39, "symmetry": "Au (∥ b)", "relative_intensity": 0, "raman_active": false, "kinetic_energy": "Ba 96%"}, {"frequency_cm-1": 54, "symmetry": "Au (∥ b)", "relative_intensity": 0, "raman_active": false, "kinetic_energy": "Ba 69%, O 20%"}, {"frequency_cm-1": 85, "symmetry": "Bu (⊥ b)", "relative_intensity": 0, "raman_active": false, "kinetic_energy": "Ba 78%"}, {"frequency_cm-1": 91, "symmetry": "Bg", "relative_intensity": null, "raman_active": true, "kinetic_energy": "O 62%, V 38%"}, {"frequency_cm-1": 99, "symmetry": "Bu (⊥ b)", "relative_intensity": 3, "raman_active": false, "kinetic_energy": "Ba 50%, O 38%"}, {"frequency_cm-1": 111, "symmetry": "Ag", "relative_intensity": null, "raman_active": true, "kinetic_energy": "O 57%, V 43%"}, {"frequency_cm-1": 123, "symmetry": "Au (∥ b)", "relative_intensity": 6, "raman_active": false, "kinetic_energy": "Ba 59%, O 27%"}, {"frequency_cm-1": 144, "symmetry": "Au (∥ b)", "relative_intensity": 0, "raman_active": false, "kinetic_energy": "O 48%, V 28%, Ba 24%"}, {"frequency_cm-1": 167, "symmetry": "Bu (⊥ b)", "relative_intensity": 11, "raman_active": false, "kinetic_energy": "O 66%, Ba 18%, V 16%"}, {"frequency_cm-1": 176, "symmetry": "Au (∥ b)", "relative_intensity": 0, "raman_active": false, "kinetic_energy": "O 88%"}, {"frequency_cm-1": 178, "symmetry": "Ag", "relative_intensity": null, "raman_active": true, "kinetic_energy": "O 95%"}, {"frequency_cm-1": 192, "symmetry": "Bu (⊥ b)", "relative_intensity": 27, "raman_active": false, "kinetic_energy": "O 61%, V 31%"}, {"frequency_cm-1": 195, "symmetry": "Ag", "relative_intensity": null, "raman_active": true, "kinetic_energy": "O 85%, V 15%"}, {"frequency_cm-1": 203, "symmetry": "Bg", "relative_intensity": null, "raman_active": true, "kinetic_energy": "O 83%, V 17%"}, {"frequency_cm-1": 239, "symmetry": "Ag", "relative_intensity": null, "raman_active": true, "kinetic_energy": "O 74%, V 26%"}, {"frequency_cm-1": 242, "symmetry": "Au (∥ b)", "relative_intensity": 1, "raman_active": false, "kinetic_energy": "O 63%, V 35%"}, {"frequency_cm-1": 247, "symmetry": "Bg", "relative_intensity": null, "raman_active": true, "kinetic_energy": "O 64%, V 36%"}, {"frequency_cm-1": 273, "symmetry": "Ag", "relative_intensity": null, "raman_active": true, "kinetic_energy": "O 73%, V 27%"}, {"frequency_cm-1": 288, "symmetry": "Ag", "relative_intensity": null, "raman_active": true, "kinetic_energy": "V 58%, O 42%"}, {"frequency_cm-1": 288, "symmetry": "Bu (⊥ b)", "relative_intensity": 32, "raman_active": false, "kinetic_energy": "O 90%"}, {"frequency_cm-1": 294, "symmetry": "Au (∥ b)", "relative_intensity": 0, "raman_active": false, "kinetic_energy": "O 82%, V 18%"}, {"frequency_cm-1": 299, "symmetry": "Bg", "relative_intensity": null, "raman_active": true, "kinetic_energy": "O 84%, V 16%"}, {"frequency_cm-1": 312, "symmetry": "Bg", "relative_intensity": null, "raman_active": true, "kinetic_energy": "O 69%, V 31%"}, {"frequency_cm-1": 327, "symmetry": "Au (∥ b)", "relative_intensity": 8, "raman_active": false, "kinetic_energy": "O 83%, V 16%"}, {"frequency_cm-1": 349, "symmetry": "Bu (⊥ b)", "relative_intensity": 1, "raman_active": false, "kinetic_energy": "O 89%"}, {"frequency_cm-1": 354, "symmetry": "Au (∥ b)", "relative_intensity": 0, "raman_active": false, "kinetic_energy": "O 84%, V 16%"}, {"frequency_cm-1": 359, "symmetry": "Bg", "relative_intensity": null, "raman_active": true, "kinetic_energy": "O 82%, V 18%"}, {"frequency_cm-1": 376, "symmetry": "Ag", "relative_intensity": null, "raman_active": true, "kinetic_energy": "O 85%"}, {"frequency_cm-1": 407, "symmetry": "Bu (⊥ b)", "relative_intensity": 24, "raman_active": false, "kinetic_energy": "O 75%, V 25%"}, {"frequency_cm-1": 416, "symmetry": "Bg", "relative_intensity": null, "raman_active": true, "kinetic_energy": "V 51%, O 49%"}, {"frequency_cm-1": 431, "symmetry": "Ag", "relative_intensity": null, "raman_active": true, "kinetic_energy": "O 52%, V 48%"}, {"frequency_cm-1": 437, "symmetry": "Au (∥ b)", "relative_intensity": 8, "raman_active": false, "kinetic_energy": "O 69%, V 31%"}, {"frequency_cm-1": 448, "symmetry": "Bu (⊥ b)", "relative_intensity": 12, "raman_active": false, "kinetic_energy": "O 88%"}, {"frequency_cm-1": 469, "symmetry": "Bg", "relative_intensity": null, "raman_active": true, "kinetic_energy": "O 56%, V 44%"}, {"frequency_cm-1": 481, "symmetry": "Bu (⊥ b)", "relative_intensity": 100, "raman_active": false, "kinetic_energy": "O 83%, V 16%", "motion": "stretches V–O"}, {"frequency_cm-1": 499, "symmetry": "Au (∥ b)", "relative_intensity": 40, "raman_active": false, "kinetic_energy": "O 66%, V 34%"}, {"frequency_cm-1": 505, "symmetry": "Bg", "relative_intensity": null, "raman_active": true, "kinetic_energy": "O 99%"}, {"frequency_cm-1": 528, "symmetry": "Ag", "relative_intensity": null, "raman_active": true, "kinetic_energy": "O 97%"}, {"frequency_cm-1": 561, "symmetry": "Bu (⊥ b)", "relative_intensity": 5, "raman_active": false, "kinetic_energy": "V 52%, O 48%", "motion": "stretches V–O"}, {"frequency_cm-1": 611, "symmetry": "Au (∥ b)", "relative_intensity": 93, "raman_active": false, "kinetic_energy": "O 85%, V 15%", "motion": "stretches V–O"}, {"frequency_cm-1": 636, "symmetry": "Ag", "relative_intensity": null, "raman_active": true, "kinetic_energy": "O 72%, V 28%", "motion": "stretches V–O"}, {"frequency_cm-1": 718, "symmetry": "Ag", "relative_intensity": null, "raman_active": true, "kinetic_energy": "O 91%", "motion": "stretches V–O"}, {"frequency_cm-1": 719, "symmetry": "Bg", "relative_intensity": null, "raman_active": true, "kinetic_energy": "O 90%", "motion": "stretches V–O"}, {"frequency_cm-1": 759, "symmetry": "Au (∥ b)", "relative_intensity": 1, "raman_active": false, "kinetic_energy": "O 78%, V 22%", "motion": "stretches V–O"}, {"frequency_cm-1": 851, "symmetry": "Bu (⊥ b)", "relative_intensity": 40, "raman_active": false, "kinetic_energy": "O 84%, V 16%", "motion": "stretches V–O"}, {"frequency_cm-1": 881, "symmetry": "Bg", "relative_intensity": null, "raman_active": true, "kinetic_energy": "O 77%, V 23%", "motion": "stretches V–O"}, {"frequency_cm-1": 906, "symmetry": "Bu (⊥ b)", "relative_intensity": 33, "raman_active": false, "kinetic_energy": "O 85%", "motion": "stretches V–O"}, {"frequency_cm-1": 916, "symmetry": "Au (∥ b)", "relative_intensity": 0, "raman_active": false, "kinetic_energy": "O 76%, V 24%", "motion": "stretches V–O"}, {"frequency_cm-1": 929, "symmetry": "Bg", "relative_intensity": null, "raman_active": true, "kinetic_energy": "O 85%", "motion": "stretches V–O"}, {"frequency_cm-1": 934, "symmetry": "Ag", "relative_intensity": null, "raman_active": true, "kinetic_energy": "O 76%, V 24%", "motion": "stretches V–O"}]}, "structure": {"cell": {"a": 4.563, "b": 5.302, "c": 9.934, "beta": 93.85}, "sites": [["Ba", "2a", 0, 0, 0], ["V", "4e", 0.4071, 0.029, 0.3559], ["O", "4e", 0.0488, 0.0395, 0.3491], ["O", "4e", 0.4886, 0.6551, 0.716], ["O", "4e", 0.4976, 0.7182, 0.9766]], "relaxed_in": "r²SCAN", "starting_structure": "a guess, made by putting other elements into another crystal's structure, and relaxing or resizing it with learned potentials"}, "ground_state": {"method": "r²SCAN", "program": "dft", "energy_above_hull_meV_per_atom": 26, "magnetic_order": "none"}, "notes_on_the_results": {"notes": ["The second strongest line, at 611 cm⁻¹, is 93% as strong as the strongest, so a small error could make them change places.", "The Born charges, as means over directions and each element's atoms, are 2.91 for Ba, 5.31 for V and −2.25 for O. A line's dipole needn't follow from the mean Born charges, since their principal values run from 3.60 to 7.04 for V and from −6.35 to −0.83 for O.", "The remaining notes are on the crystal's structure and ground state.", "The crystal lies 26 meV per atom above another structure of this formula, one from the Materials Project in space group C222."]}, "run_times": {"this_property": ["r²SCAN DFPT Γ-point phonons, permittivity and Born charges with their ground state (18 atoms, 64 k-points, further k-points of its own for the field's response): 43 s on 16 vCPUs (AMD EPYC).", "r²SCAN DFPT Γ-point phonons with their ground state (18 atoms, 252 k-points): 1.8 min on 16 vCPUs (AMD EPYC).", "Together these used 40 vCPU-minutes."]}}